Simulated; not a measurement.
{"formula": "Y2MnAuC", "space_group": "P4/mmm", "property": "Mössbauer parameters", "of": {"nucleus": "197Au"}, "method": {"name": "r²SCAN", "program": "dft", "known_error": "Those of linear gold(I) were 11 to 38% too small, and those of square-planar gold(III) up to 1.9 mm/s off, most of all where the measured one is near zero. These runs use the DFT code's usual PAW data, as the ground state did."}, "notes": ["The hyperfine field rests on the calculated magnetic order, leaves out its orbital and dipolar parts, which can be as large, and isn't given as a value. It has hardly been tested at this nucleus, and may be several times off.", "Spin–orbit coupling is left out, which can move the gradients at and beside Au. In our tests it moved some heavy elements' by next to nothing, and Bi's in Bi₂Se₃ by over half.", "The gradients are those of the magnetic state, whose order, uneven filling of the orbitals or slight distortion can give a site a gradient or an asymmetry that the structure's symmetry forbids.", "The line was fitted to shifts from −1.47 to +2.45 mm/s, so one outside that range may be further off.", "The remaining notes are on the crystal's structure and ground state.", "r²SCAN can give a metal moments that are too large, or that the real one lacks, and can choose the wrong order."], "structure": {"cell": {"a": 4.942, "c": 3.911}, "sites": [["Y", "2e", 0, 0.5, 0.5], ["Mn", "1a", 0, 0, 0], ["Au", "1c", 0.5, 0.5, 0], ["C", "1b", 0, 0, 0.5]], "relaxed_in": "r²SCAN", "starting_structure": "a calculated one from the Alexandria database"}, "values": {"sites": {"Au": {"isomer_shift_mm_per_s": null, "quadrupole_splitting_mm_per_s": 0.95, "Vzz_1e21_V_per_m2": 8.99, "asymmetry": 0, "Vzz_axis": "along c", "contact_hyperfine_field_T": null}}}, "ground_state": {"method": "r²SCAN", "program": "dft", "energy_above_hull_meV_per_atom": 0, "magnetic_order": "antiferromagnetic"}, "notes_on_the_results": {"notes": ["The parameters are for atoms at rest. Velocities are for the γ ray of 77.3 keV. The splitting has the sign of eQVzz, for the ground level's tabulated quadrupole moment Q of +547 mb (Stone, IAEA, INDC(NDS)-0833, 2021).", "At Au the isomer shift comes out as +5.65 mm/s.", "At Au the calculation gives a contact hyperfine field of size 89.4 T.", "By Löwdin's projections in the DFT code, Au's d orbitals hold 9.61 electrons, and dxy + dx²−y² − (dxz + dyz)/2 − dz² is +0.01, with z along the axis of Vzz. These counts move charge from anions to cations, so they compare only between sites with like neighbours, and to about 0.03 electron. A positive imbalance makes Vzz more positive, but uneven p orbitals, which aren't counted, often outweigh it.", "The isomer shift is against a source in Pt, from the density at the nucleus by a straight line that is fitted to the measured shifts of 12 sites. It misses those by nearly a fifth of their range, so the shift isn't given as a value."]}, "run_times": {"this_property": ["r²SCAN single point with electric field gradients (10 atoms, 2,016 k-points, spin-polarised): 90 s on 16 vCPUs (Intel Xeon).", "r²SCAN single point with electric field gradients on a coarser k-mesh as a check (10 atoms, 968 k-points, spin-polarised): 2.3 min on 4 vCPUs (Intel Xeon).", "r²SCAN single point (10 atoms, 490 k-points, spin-polarised): 18 s on 16 vCPUs (AMD EPYC).", "Together these used 38 vCPU-minutes."]}}